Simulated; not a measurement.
{"formula": "K2YPuO6", "space_group": "Fm-3m", "property": "magnetic ground state among collinear orders", "method": {"name": "r²SCAN+U (U = 1 eV on Pu)", "program": "dft", "known_error": "Our tests don't give its error for the magnetic order of a compound of Np or Pu, and it can choose the wrong order, or give one to a crystal that really has none."}, "notes": ["The moments are spins alone, and a site's is that within a sphere whose radius is about 0.4 of its atom's shortest bond.", "The values with spin–orbit coupling rest on a further run, with no atom moved and the spins started along c. All the others leave it out. A small change in an actinide's spin doesn't show that the coupling matters little.", "The moments on plutonium are the spins alone, without the orbital moment, which opposes the spin and is usually as large or larger. The real moments on plutonium, and their order, may be quite different, or they may vanish.", "With spin–orbit coupling a gap in r²SCAN+U is usually too narrow, so it needn't be nearer the real one than the gap without."], "caution": "Some of these results are doubtful; see the notes after them.", "structure": {"cell": {"a": 8.486}, "sites": [["K", "8c", 0.25, 0.25, 0.25], ["Y", "4a", 0, 0, 0], ["Pu", "4b", 0.5, 0.5, 0.5], ["O", "24e", 0.2642, 0, 0]], "relaxed_in": "r²SCAN+U (U = 1 eV on Pu)", "starting_structure": "a calculated one from the Alexandria database"}, "values": {"magnetic_order": "antiferromagnetic", "kind_of_order_is_decided_in_this_method": true, "net_moment_μB_per_formula_unit": 0.0, "site_moments_μB": {"Pu": [1.24, -1.24], "O": [0.07, -0.07]}, "with_spin_orbit": {"sizes_of_spin_moments_μB": {"Pu": 1.13}}, "without_it_on_the_same_k_points": {"sizes_of_spin_moments_μB": {"Pu": 1.24}}, "list_of_orders": [{"order": "the ground state's order (spins opposed in half of the Pu–Pu pairs at 6.00 Å)", "energy_meV_per_magnetic_atom": -4.0}, {"order": "parallel spins", "energy_meV_per_magnetic_atom": 0}, {"order": "spins opposed in 2/3 of the Pu–Pu pairs at 6.00 Å", "energy_meV_per_magnetic_atom": 0.4}, {"order": "no moments", "energy_meV_per_magnetic_atom": 958}]}, "ground_state": {"method": "r²SCAN+U", "program": "dft", "energy_above_hull_meV_per_atom": 0}, "notes_on_the_results": {"notes": ["By their coarse meshes of k-points, the list's energies can be several meV off.", "Spins are opposed in half of the Pu–Pu pairs at 6.00 Å and in all at 8.49 Å. The spins form alternating (111) layers, 4.9 Å apart. With its spins parallel, the net moment is 1.00 μB per formula unit, which counts the spin outside the spheres too.", "This is the lowest state found from four collinear starts. The list's distances and energies, per Pu, are from rougher runs with fewer k-points, on the structure relaxed from parallel spins. With the full k-points, and relaxed only where that promised a gain, this state lies 3.9 meV per Pu below parallel spins. Relaxing this order promised next to no gain, so its structure is the one to which the parallel start relaxed. In the list, the state at +958 is a metal.", "The electrons with a U may settle in several states, and this is the lowest that a search found in this cell."]}}